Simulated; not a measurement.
{"formula": "Rb2HCl", "space_group": "R-3m", "property": "effective masses", "method": {"name": "r²SCAN+rVV10 without spin–orbit coupling or phonons, as the bare bands' conductivity masses, averaged over each edge's carriers at 300 K", "program": "The DFT code and BoltzTraP2 26.3.1", "known_error": "We have no test on bands as narrow as its holes', whose masses depend strongly on the functional, and whose real carriers often hop as small polarons, while in our tests the electrons' masses of 12 semiconductors were 8% off HSE06's."}, "notes": ["A carrier's mass is the harmonic mean over directions.", "The distance to the next band is the least at one k-point, among the states within 0.1 eV of the edge.", "Values are capped at 50 mₑ. A heavier mass is only rough, and the interpolation's noise can make it far too light.", "Coordinates of k are in the reciprocal axes of the conventional cell.", "The remaining notes are on the crystal's structure and ground state.", "The gap in r²SCAN+rVV10 is typically 20 to 30% too narrow, by our tests."], "values": {"electron_mass_mₑ": 0.51, "electron_masses_by_direction_mₑ": {"in the ab plane": 0.55, "along c": 0.46}, "electron_density_of_states_mass_mₑ": 0.51, "effective_density_of_conduction_states_at_300_K_per_cm3": 9.1e+18, "conduction_bottom_at": "zone-boundary point k = (0, 0, 1.5)", "distance_to_the_next_conduction_band_eV": 1.74, "hole_mass_mₑ": 7.5, "hole_masses_by_direction_mₑ": {"in the ab plane": 5.1, "along c": "over 50"}, "hole_density_of_states_mass_mₑ": 17, "effective_density_of_valence_states_at_300_K_per_cm3": 1.7e+21, "valence_top_at": "near k = (0.33, 0.35, 0.19)", "distance_to_the_next_valence_band_eV": 2.06}, "structure": {"cell": {"a": 4.425, "c": 21.858}, "sites": [["Rb", "6c", 0, 0, 0.2578], ["H", "3a", 0, 0, 0], ["Cl", "3b", 0, 0, 0.5]], "relaxed_in": "r²SCAN+rVV10", "starting_structure": "a calculated one from the Alexandria database"}, "ground_state": {"method": "r²SCAN+rVV10", "program": "dft", "energy_above_hull_meV_per_atom": 12, "magnetic_order": "none"}, "notes_on_the_results": {"notes": ["Holes, whose edge lies at a point near k = (0.33, 0.35, 0.19): 5.14 mₑ in the ab plane and 110 along c, with a harmonic mean of 7.53. Their density-of-states mass, with all bands and valleys, is 16.8 mₑ. At the edge's own wavevector, the next band lies 2.33 eV lower. Among the states within 0.1 eV of the edge, that vertical distance falls to about 2.06 eV."]}, "run_times": {"this_property": ["r²SCAN+rVV10 single point with band energies, 4 runs (4 atoms, 108 k-points): from 5 s (bands at 1 k-point) to 9 s (bands at 87 k-points) on 4 vCPUs (Intel Xeon), summing to 29 s.", "r²SCAN+rVV10 single point with band energies, 2 runs (4 atoms, 108 k-points, bands at 320 k-points): 5 to 9 s each on 16 vCPUs (Intel Xeon).", "BoltzTraP2, band interpolation and Boltzmann transport (4 atoms, 2 bands, 373 irreducible k-points): 5 s on 4 vCPUs (AMD EPYC).", "Together these used 6.0 vCPU-minutes."]}}